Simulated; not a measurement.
{"formula": "BaSr2InN", "space_group": "P4/mmm", "property": "orbital make-up of the electronic states", "method": {"name": "r²SCAN+rVV10, with Löwdin's projections of the states", "program": "our DFT code", "known_error": "In our tests on 61 crystals, our DFT code and VASP agreed within 0.05 eV on a centre and 1 point on a share nine times in ten, but another choice of orbitals often changes a share by 10 to 60% of itself, and typically moves a centre by 0.1 eV, or by 0.3 for an early metal's d and 0.7 for a metal's p."}, "notes": ["Our DFT code projects the states on free atoms' orbitals, made orthogonal by Löwdin's method, and our own script averages over energy, so counts and shares are approximate.", "A shell's centre is the mean energy of the middle 80% of its filled states, over all its element's atoms, and its marks are the means around their 10% and 90% points. Its count includes its share of the bonds, so a formally empty shell has one too.", "What a shell has below the lowest energy that is counted, as in the 2s bands of N, O and F, is left out, so its count can be short.", "Energies are from the Fermi level, and states are counted down to −12 eV, or −17 for Ba 5p and In 5s. A shell may have gaps between its marks, so its centre is a mean and needn't be a level. Weight in a distant band can pull a mark far out, and the centre too.", "Densities of states are of both spins, and are converged to about 5%, except beside narrow peaks and in dips. Those at the Fermi level are averaged over about 0.1 eV, so beside a steep edge they take in its tail.", "The rest of the states lies in shells that aren't named, such as most elements' outer s, or in no orbital, as between the atoms. Most metals' empty p shells aren't projected on, so their neighbours' counts and shares take in part of that weight.", "The empty d shells of Ba and Sr are projected on for the shares, and not for the counts.", "The d shells of Ba and Sr are wide enough to take in part of the neighbours' states, so their weight at the Fermi level can be too high.", "These states are calculated without spin–orbit coupling, which would split Ba 5p and In 5p.", "The remaining notes are on the crystal's structure and ground state.", "r²SCAN+rVV10 can give a metal moments that are too large, or that the real one lacks, and can choose the wrong order."], "caution": "The crystal's structure or ground state is in some doubt; see the notes after the results.", "structure": {"cell": {"a": 5.244, "c": 5.61}, "sites": [["Ba", "1a", 0, 0, 0], ["Sr", "2e", 0, 0.5, 0.5], ["In", "1c", 0.5, 0.5, 0], ["N", "1b", 0, 0, 0.5]], "relaxed_in": "r²SCAN+rVV10", "starting_structure": "a calculated one from the Alexandria database"}, "values": {"filled_shells": {"Ba 5p": {"electrons_per_atom": 5.9, "centre_eV": -13.37, "lower_mark_eV": -13.6, "upper_mark_eV": -12.4}, "In 5s": {"electrons_per_atom": 1.7, "centre_eV": -4.96, "lower_mark_eV": -5.6, "upper_mark_eV": -4.0}, "In 5p": {"electrons_per_atom": 3.0, "centre_eV": -0.8, "lower_mark_eV": -1.7, "upper_mark_eV": -0.2}, "N 2p": {"electrons_per_atom": 4.8, "centre_eV": -1.08, "lower_mark_eV": -1.9, "upper_mark_eV": -0.4}}, "states_at_the_fermi_level_per_eV_per_atom": 0.46, "mean_states_per_eV_per_atom_in_ranges_from_the_fermi_level": {"−1.5 to 0 eV": 0.95, "−0.3 to 0 eV": 0.65, "0 to 0.3 eV": 0.53, "0 to 1.5 eV": 0.31}, "shares_at_the_fermi_level_percent": {"In 5p": 40, "Sr 4d": 23, "N 2p": 15, "Ba 5d": 14, "In 5s": 1, "the rest": 7}, "states_at_the_fermi_level_per_eV_per_atom_of_its_element": {"Ba 5d": 0.32, "Sr 4d": 0.26, "In 5s": 0.015, "In 5p": 0.92, "N 2p": 0.35}}, "ground_state": {"method": "r²SCAN+rVV10", "program": "our DFT code", "energy_above_hull_meV_per_atom": 76, "magnetic_order": "antiferromagnetic"}, "notes_on_the_results": {"notes": ["Within 1.5 eV of the Fermi level the density of states, per eV and atom and averaged over about 0.1 eV, is highest (1.47) at −0.65 eV. It stays above half of that from −1.08 to −0.18 eV. Within 1.5 eV of the Fermi level it is lowest (0.043) at +0.95 eV.", "The remaining notes are on the crystal's structure and ground state.", "In its magnetic order, a distortion strains the crystal by up to 0.8%, which is averaged out in the structure that is given."]}, "run_times": {"this_property": ["Our DFT code, r²SCAN+rVV10 single point with density of states, 2 runs (10 atoms, 196 k-points, 1,092-point k-mesh for the density of states, spin-polarised): 52 to 56 s each on 16 vCPUs (AMD EPYC).", "Of these, the runs added for the analysis of the shells (methods run: r²SCAN+rVV10) used 15 vCPU-minutes.", "Of these, the runs added for the analysis of the Fermi level (methods run: r²SCAN+rVV10) used 14 vCPU-minutes.", "A calculation may also rest on runs that weren't added for it."]}}